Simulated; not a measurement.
{"formula": "MgZn5Ga6", "space_group": "P2/m", "property": "electric field gradients and quadrupole couplings", "method": {"name": "r²SCAN", "program": "dft", "known_error": "In our tests on 74 crystals, 83 quadrupole couplings of various elements lay typically 10% from the measured ones, and within 25% four times in five, though small ones can be far off."}, "notes": ["The gradients are for atoms at rest. Vzz is the tensor's principal value of largest size. A coupling is the size of eQVzz/h, for the isotope's tabulated quadrupole moment Q (Stone, IAEA, INDC(NDS)-0833, 2021). A site's number counts its element's sites in the structure's order."], "caution": "Some of these results are doubtful; see the notes after them.", "structure": {"cell": {"a": 4.842, "b": 5.751, "c": 7.001, "beta": 89.67}, "sites": [["Mg", "1a", 0, 0, 0], ["Zn", "1b", 0, 0.5, 0], ["Zn", "2m", 0.3407, 0, 0.6615], ["Zn", "2n", 0.3327, 0.5, 0.6659], ["Ga", "2j", 0.5, 0.2563, 0], ["Ga", "4o", 0.1658, 0.2534, 0.3365]], "relaxed_in": "r²SCAN", "starting_structure": "a calculated one from the Alexandria database"}, "values": {"sites": {"Mg": {"Vzz_1e21_V_per_m2": null}, "Zn1": {"Vzz_1e21_V_per_m2": 0.87, "asymmetry": 0.45, "isotope": "67Zn", "quadrupole_coupling_size_MHz": 2.55, "highest_NQR_line_MHz": 0.738}, "Zn2": {"Vzz_1e21_V_per_m2": -1.04, "asymmetry": 0.11, "isotope": "67Zn", "quadrupole_coupling_size_MHz": 3.08, "highest_NQR_line_MHz": 0.922}, "Zn3": {"Vzz_1e21_V_per_m2": -0.81, "asymmetry": 0.41, "isotope": "67Zn", "quadrupole_coupling_size_MHz": 2.4, "highest_NQR_line_MHz": 0.697}, "Ga1": {"Vzz_1e21_V_per_m2": -2.61, "asymmetry": 0.61, "Vzz_axis": "along a", "isotope": "69Ga", "quadrupole_coupling_size_MHz": 10.8, "highest_NQR_line_MHz": 5.72}, "Ga2": {"Vzz_1e21_V_per_m2": 1.04, "asymmetry": 0.76, "Vzz_axis": "at 64° to its shortest bond (to Ga)", "isotope": "69Ga", "quadrupole_coupling_size_MHz": 4.32, "highest_NQR_line_MHz": 2.36}}}, "ground_state": {"method": "r²SCAN", "program": "dft", "energy_above_hull_meV_per_atom": 109, "magnetic_order": "none"}, "notes_on_the_results": {"notes": ["In 10²¹ V/m², Vzz comes out as +0.18 (asymmetry 0.64) at Mg. That isn't given as a value, since it changes much with the k-points.", "At Ga1, a coarser mesh of k-points changes the gradient by 6%.", "At Ga2, a coarser mesh of k-points changes the gradient by 8%.", "By Löwdin's projections, Ga1's p orbital along the axis of Vzz holds 1.00 electrons, and the two across it 0.83 each on average; Ga2's p orbital along the axis of Vzz holds 0.80 electrons, and the two across it 0.91 each on average. These counts move charge from anions to cations, so they compare only between sites with like neighbours, and to about 0.03 electron. In our tests an imbalance of under 0.2 electron followed the gradient poorly.", "At Zn1, Zn2 and Zn3, a coarser mesh of k-points may change the gradient by up to a quarter, or by 0.04 × 10²¹ V/m² where it is small."]}, "run_times": {"this_property": ["r²SCAN single point with electric field gradients, 2 runs (12 atoms): 14 s (420 k-points) and 25 s (960 k-points) on 16 vCPUs (AMD EPYC).", "r²SCAN single point (12 atoms, 420 k-points): 21 s on 16 vCPUs (Intel Xeon).", "Together these used 16 vCPU-minutes."]}}